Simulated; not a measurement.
{"formula": "C10H12S4", "space_group": "P-1", "property": "relaxed structure and formation energy", "method": {"name": "r²SCAN+rVV10", "program": "dft", "known_error": "On molecular and organic crystals with hydrogen in our tests, none with a Hubbard U, it put 14 formation energies 0.1 eV per atom below their measured enthalpies, and made volumes 5% too small, on average. Its competing phases and elements may have used any of our builds. Put on one zero, their energies agreed within 0.13 meV per atom in nine of ten, but about one magnetic run in fifty ended in another state."}, "notes": ["The hull is built from a list of measured and predicted phases of these elements, in the same method. Most of those were relaxed by a learned potential and then loosely by DFT, which in a few left the potential's cell as it was.", "The formation energy leaves out zero-point energy, which matters with so much hydrogen.", "The cohesive energy is relative to free atoms, and not to free molecules.", "An organic compound can lie far above the hull and still keep, since its bonds change only over high barriers.", "A label such as C1 counts that element's sites, in the structure's order.", "The formation energy is relative to graphite, H₂ molecules and orthorhombic S₈.", "Our list of phases has no other structure of this formula, so none was compared."], "caution": "Some of these results are doubtful; see the notes after them.", "values": {"formation_energy_eV_per_atom": 0.001, "energy_above_hull_meV_per_atom": 149, "cohesive_energy_eV_per_atom": 4.52, "band_gap_eV": 1.58, "gap_is_direct": false, "least_direct_gap_eV": 1.72, "density_g_per_cm3": 1.58, "volume_Å3_per_atom": 10.52, "magnetic_order": "none", "dimensions_of_bonding": 0, "is_polar": false, "nearest_neighbours_Å": {"C–H": 1.09, "C–C": 1.34, "C–S": 1.75}, "neighbours": {"C1 and C2": "2 C at 1.34 to 1.49 Å (127 to 128° apart) and 1 S at 1.76 Å", "C3 and C4": "3 H at 1.09 to 1.10 Å and 1 C at 1.49 Å", "C5": "1 C at 1.35 Å and 2 S at 1.75 and 1.76 Å", "H1, H2, H3, H4, H5 and H6": "1 C at 1.09 to 1.10 Å", "S1 and S2": "2 C at 1.75 to 1.76 Å (96° apart)"}, "lowest_mixture_of_other_formulas": [{"formula": "CH4", "space_group": "I-43m", "share_of_atoms": 0.577, "formation_energy_eV_per_atom": -0.258, "structure_is_from": "the Materials Project"}, {"formula": "C", "share_of_atoms": 0.269}, {"formula": "S", "share_of_atoms": 0.154}], "energy_above_that_mixture_meV_per_atom": 149}, "measured": ["Measured at 120 K: a = 6.047 Å, b = 6.772 Å, c = 7.796 Å, α = 107.64°, β = 103.91° and γ = 96.56° (Batsanov et al., Journal of Materials Chemistry, 2001; COD 7204119). The relaxed volume is 5.5% smaller. In the measured cell, the relaxed fractional coordinates put every atom but H within 0.10 Å of its measured place, and every H within 0.31 Å. A measured place of H is often rough, above all where it was found with X-rays, which hardly see H and put it too near the atom that it is bonded to.", "Measured: volume 11.24 Å³/atom (293 K, diffraction).", "Measured: volume 11.13 Å³/atom (120 K, diffraction)."], "structure": {"cell": {"a": 5.945, "b": 6.604, "c": 7.619, "alpha": 106.43, "beta": 102.83, "gamma": 97.73}, "sites": [["C", "2i", 0.0064, 0.0695, 0.2575], ["C", "2i", 0.0444, 0.1428, 0.7671], ["C", "2i", 0.1569, 0.7988, 0.8098], ["C", "2i", 0.2726, 0.2984, 0.8735], ["C", "2i", 0.3935, 0.9908, 0.4401], ["H", "2i", 0.1126, 0.749, 0.9255], ["H", "2i", 0.1489, 0.6537, 0.6935], ["H", "2i", 0.2541, 0.4189, 0.9992], ["H", "2i", 0.3385, 0.8901, 0.8604], ["H", "2i", 0.3345, 0.3847, 0.7844], ["H", "2i", 0.4085, 0.2158, 0.9213], ["S", "2i", 0.1862, 0.7462, 0.3299], ["S", "2i", 0.2972, 0.2095, 0.3818]], "relaxed_in": "r²SCAN+rVV10", "before_relaxation": {"source": "a measured one from the Crystallography Open Database", "space_group": "P-1", "cell": {"a": 6.047, "b": 6.772, "c": 7.796, "alpha": 107.64, "beta": 103.91, "gamma": 96.56}, "sites": [["C", "2i", 0.0096, 0.0707, 0.26], ["C", "2i", 0.0393, 0.1373, 0.7688], ["C", "2i", 0.1541, 0.7999, 0.8091], ["C", "2i", 0.2663, 0.2897, 0.8802], ["C", "2i", 0.3933, 0.992, 0.4418], ["H", "2i", 0.118, 0.763, 0.893], ["H", "2i", 0.147, 0.671, 0.705], ["H", "2i", 0.253, 0.394, 0.987], ["H", "2i", 0.306, 0.875, 0.867], ["H", "2i", 0.324, 0.362, 0.804], ["H", "2i", 0.376, 0.222, 0.927], ["S", "2i", 0.189, 0.7517, 0.3288], ["S", "2i", 0.2959, 0.2092, 0.3907]]}}, "notes_on_the_results": {"notes": ["DFT reaches this structure both by itself and after a learned potential has taken the relaxation's first steps. No distortion of lower symmetry was looked for, except any that an order of spins or orbitals brings, so the crystal may be unstable against one.", "Its volume ends 5% smaller than in the measured structure from which it began. The calculation leaves out thermal and zero-point expansion.", "The strongest bonds, judged by their lengths, form separate C₁₀H₁₂S₄ groups, and the shortest contact between those is H–H at 2.31 Å. Between atoms other than H it is C–C at 3.31 Å.", "No moments survive from a start with parallel spins.", "The band gap is indirect, from the zone-boundary point k = (0, 0.5, −0.5) to Γ. The least direct gap lies at a point near k = (0.02, 0.22, −0.17). Here k is in the reciprocal axes of the conventional cell.", "In our tests on crystals of molecules, so narrow a gap in r²SCAN+rVV10 was typically 25 to 40% narrower than HSE06's, which may itself be too narrow."]}, "run_times": {"relaxation_and_ground_state": ["The learned potential PET-MAD, first guess at the structure, which DFT may not use (26 atoms): 14 s on 4 vCPUs (Intel Xeon).", "r²SCAN+rVV10 single point, 2 runs (26 atoms, 36 k-points, spin-polarised): 8 s each on 16 vCPUs (AMD EPYC).", "r²SCAN+rVV10 relaxation, 5 runs (26 atoms): from 6 s (45 k-points, 2 steps) to 16 s (36 k-points, 12 steps) on 16 vCPUs (AMD EPYC), summing to 53 s.", "r²SCAN+rVV10 single point with band energies, 3 runs (26 atoms, 45 k-points): from 6 s (bands at 15 k-points) to 9 s (bands at 180 k-points) on 16 vCPUs (AMD EPYC), summing to 23 s.", "Together these used 25 vCPU-minutes."]}}